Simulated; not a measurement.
{"formula": "BaHgUBr6", "space_group": "P-31c", "property": "magnetic ground state among collinear orders", "method": {"name": "r²SCAN+rVV10", "program": "dft", "known_error": "On compounds of Ce, Yb and the actinides in our tests, it told rightly whether a magnet has a net moment or is an antiferromagnet in 29 of 41, and gave moments to 30 of 43 that have no magnetic order. Its competing phases and elements may have used any of our builds. Put on one zero, their energies agreed within 0.13 meV per atom in nine of ten, but about one magnetic run in fifty ended in another state."}, "notes": ["The moments are spins alone, and a site's is that within a sphere whose radius is about 0.4 of its atom's shortest bond.", "The values with spin–orbit coupling rest on a further run, with no atom moved and the spins started along c. All the others leave it out. A small change in an actinide's spin doesn't show that the coupling matters little.", "A partly filled 5f shell has several states in r²SCAN, and a calculation can end in one that is up to 0.1 eV per atom above the lowest, with another gap and another ranking of the magnetic orders.", "The moments on uranium are the spins alone, without the orbital moment, which opposes the spin and is usually as large or larger. The real moments on uranium, and their order, may be quite different, or they may vanish.", "r²SCAN puts the filled 5f levels of uranium too high and the empty ones too low, so the real gap may be much wider than r²SCAN's, as it was by 1.5 to 2 eV in our tests of three dioxides.", "The ground state's two gaps alone don't show whether spin–orbit coupling has inverted the bands.", "With spin–orbit coupling a gap in r²SCAN+rVV10 is usually too narrow, unless the bands are inverted, so it needn't be nearer the real one than the gap without."], "caution": "Some of these results are doubtful; see the notes after them.", "structure": {"cell": {"a": 8.046, "c": 13.322}, "sites": [["Ba", "2c", "1/3", "2/3", 0.25], ["Hg", "2b", 0, 0, 0], ["U", "2d", "2/3", "1/3", 0.25], ["Br", "12i", 0.041, 0.4011, 0.6264]], "relaxed_in": "r²SCAN+rVV10", "starting_structure": "a calculated one from the Alexandria database"}, "values": {"magnetic_order": "ferromagnetic", "kind_of_order_is_decided_in_this_method": false, "net_moment_μB_per_formula_unit": 2.0, "magnetisation_T": 0.062, "site_moments_μB": {"U": 1.98}, "with_spin_orbit": {"sizes_of_spin_moments_μB": {"U": 1.86}, "net_spin_moment_μB_per_formula_unit": 1.9}, "without_it_on_the_same_k_points": {"sizes_of_spin_moments_μB": {"U": 1.98}, "net_spin_moment_μB_per_formula_unit": 2.0}, "list_of_orders": [{"order": "spins opposed in none of the U–U pairs at 8.05 Å and half at 8.12 Å", "energy_meV_per_magnetic_atom": -0.1}, {"order": "parallel spins", "energy_meV_per_magnetic_atom": 0}, {"order": "spins opposed in 2/3 of the U–U pairs at 8.05 Å and 2/3 at 8.12 Å", "energy_meV_per_magnetic_atom": 0.2}, {"order": "spins opposed in 2/3 of the U–U pairs at 8.05 Å and half at 8.12 Å", "energy_meV_per_magnetic_atom": 0.3}]}, "ground_state": {"method": "r²SCAN+rVV10", "program": "dft", "energy_above_hull_meV_per_atom": 132}, "notes_on_the_results": {"notes": ["By their coarse meshes of k-points, the list's energies can be several meV off.", "The crystal's relaxation moved far from the starting structure.", "The crystal's strongest bonds, judged by their lengths, formed layers before its relaxation, and now form a three-dimensional network.", "The magnetic order is undecided, since the lowest states are too close to rank with confidence. One of them has opposed spins and no net moment, and the values are for another. The spins lie 8.0 Å or more apart and hardly couple, so they would be paramagnetic at all but the lowest temperatures.", "No state is clearly lower than this one, of those found from 12 collinear starts. The list's distances and energies, per U, are from rougher runs with fewer k-points, on the structure relaxed from parallel spins. With the full k-points, and relaxed only where that promised a gain, the best other state lies 0.1 meV per U lower. That is so slight that parallel spins are shown by convention. The gap depends on the order: in r²SCAN+rVV10 and on the same k-points, another state, with opposed spins and no net moment, has a gap that is 0.05 eV wider. In the rougher runs, an opposed order at +0.4 meV per U has a gap in r²SCAN+rVV10 that is 0.10 eV wider than parallel spins'. The list leaves out further states, from +0.4 up.", "A run with spin–orbit coupling can settle in several states, so it was started both afresh and from the saved density of a run without the coupling. The start from the density gives the values with the coupling, since it ended 187 meV per uranium atom below the fresh start, which had a gap of 0.20 eV. These starts can't rule out a still lower state. Each run that read the density was on the DFT code, and its time includes a repeat of the run that saved it."]}}